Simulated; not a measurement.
{"material": "Pnma Ru₄Si₃(001) on Fm-3m Ca(100)", "family": "joints between two conductors", "design": {"substrate": "Ca", "film": "Ru4Si3", "fit": 1}, "method": "One abrupt interface between two stoichiometric slabs in vacuum, at 0 K, with the film strained to the substrate. Indices are on the axes of each space group's standard setting. Each crystal was relaxed beforehand in r²SCAN+rVV10 in VASP. The learned potential PET-MAD ranked its faces and endings, and with D3 chose the arrangement, and but for magnetic metals and some other magnets set the film's thinning and inner displacements and each slab's far face, which DFT holds as they are. r²SCAN+rVV10 in our DFT code (PAW, 480 eV, dipole correction) relaxed up to 6 Å on each side of the interface, and the same atoms of each slab alone, for up to three pairs of endings. The values are those of the pair with the highest work of separation less the cost of its two cuts, which is the potential's less what the bare slabs gain in DFT.", "check_against_measurements": {"summary": "The works were compared with published values for 30 pairs. The 6 pairs of solid elements, whose values rest on estimated surface energies, were 0.27 J/m² off (root mean square), but the 24 of a metal on a carbide, nitride or boride, mostly measured as liquid drops and then raised by 28% (the median by which the solid metals' calculated surface energies exceed their liquids' measured surface tensions), were 1.3 J/m² too high on average, and their differences hardly beat predicting none (1.15 against 1.26 J/m²). The work functions of 41 faces, nearly all of elements, were 0.31 eV off, and 0.11 eV too low on average. Works between other compounds, and the distance, are unchecked. About a fifth of the library was added after this comparison: most of its magnets, ordered alloys and semimetals, every crystal of over 24 atoms, and those with Pr, Nd or a noble gas.", "properties": {"work of separation": {"bar": "missed, with an error in a change of 1.18 J/m², against a bar of 0.45 and 1.44 for predicting no change", "least_change_taken_as_resolved": "1.45 J/m²"}, "contact potential": {"bar": "missed, with an error in a change of 0.41 eV, against a bar of 0.30 and 0.82 for predicting no change", "least_change_taken_as_resolved": "0.45 eV"}}}, "warnings": ["Only those faces of Ru₄Si₃ that have small cells were tried, so it may have one of lower energy.", "Nothing tests how far the two crystals would react in time, or whether this interface could be grown. Other faces, endings or oxygen contents can give very different values."], "substrate": {"formula": "Ca", "space_group": "Fm-3m", "lattice_lengths_A": [5.555, 5.555, 5.555], "face": "(100)", "cells_in_the_ending": 1, "outer_planes_before_relaxing": "Ca, Ca at 2.8 Å", "bare_work_function_eV": 2.84}, "film": {"formula": "Ru4Si3", "space_group": "Pnma", "lattice_lengths_A": [5.172, 4.007, 17.111], "face": "(001)", "cells_in_the_ending": 1, "outer_planes_before_relaxing": "RuSi, RuSi at 1.1 Å, RuSi at 2.4 Å", "on_the_relaxed_bare_face": "each element's outermost atom lies at a depth of 0.0 Å for Si and 0.1 Å for Ru", "note": "The lattice lengths are the unstrained crystal's, and the bare levels the strained film's.", "bare_work_function_eV": 4.67}, "fit": "3 cells of Ru₄Si₃(001) on 4 of Ca(100), with [010] along [011], in 61.7 Å² and 104 atoms; the film is strained by +1.3% and −2.0% in the plane and +0.7% along its normal", "values": {"work_of_separation_J_per_m2": 2.74, "shortest_distance_across_A": 2.8, "contact_potential_eV": 1.82}, "standard_errors": {"work_of_separation_J_per_m2": 0.03, "contact_potential_eV": 0.06, "shortest_distance_across_A": 0.01}, "definitions": {"work_of_separation_J_per_m2": "The energy to part the interface into two relaxed slabs, with the film still strained.", "shortest_distance_across_A": "The shortest distance between an atom of the substrate and one of the film.", "contact_potential_eV": "The film's work function less the substrate's, on the bare faces that join.", "standard_errors": "Rough allowances for tied endings, a field in a slab, charge in r²SCAN's bands or a semimetal's gap on the k-mesh. They aren't statistical, and leave out the method's own error."}, "search": ["the learned potential PET-MAD, with D3's dispersion, relaxed 30 placings of 3 pairs of endings, and has a work of separation of 2.75 J/m² for this one", "Ru₄Si₃ ends, before relaxing and in one cell of its face, in RuSi, RuSi at 1.1 Å, RuSi at 2.4 Å"], "other_endings": ["in the same DFT with Ru₄Si₃ ending in RuSi, Ru at 1.0 Å, Si at 1.5 Å, Ru at 2.3 Å, which ranks 0.07 J/m² behind: contact potential +1.71 eV and work of separation 2.70 J/m², with a bare work function of 4.55 eV for Ru₄Si₃ and Ru–Ca nearest across (its joined cell's furthest atom, of Ca, moved 0.21 Å)", "in the same DFT with Ru₄Si₃ ending in RuSi, RuSi at 1.3 Å, RuSi at 2.4 Å, which ranks 0.14 J/m² behind: contact potential +1.79 eV and work of separation 2.68 J/m², with a bare work function of 4.63 eV for Ru₄Si₃ and Ru–Ca nearest across (its joined cell's furthest atom, of Ru, moved 0.23 Å)", "another pair of endings ties with the first, in this ranking or in the potential's alone, so its values could have come first"], "bonding": "shortest distance across 2.80 Å (Ru–Ca, the film's atom first); contacts within 1.17 times their covalent radii and 0.7 Å of both atoms' shortest: Ru–Ca 17.8 per nm² at 2.80–3.46 Å, Si–Ca 14.6 per nm² at 2.87–3.27 Å", "structure": {"cell_A": [[3.928, 0.0, 0.0], [0.0, 15.712, 0.0], [0.0, 0.0, 43.2]], "symbols": "Ca Ca Ca Ca Ca Ca Ca Ca Ca Ca Ca Ca Ca Ca Ca Ca Ca Ca Ca Ca Si Ru Ru Si Ru Ru Si Ru Ru Si Si Ru Ru Si Si Ru Ru Si Ru Ru Si Ru Ru Si Si Ru Ru Si Si Ru Ru Si Ru Ru Si Ru Ru Si Si Ru Ru Si Si Ru Ru Si Ru Ru Si Ru Ru Si Si Ru Ru Si Si Ru Ru Si Ru Ru Si Ru Ru Si Si Ru Ru Si Si Ru Ru Si Ru Ru Si Ru Ru Si Si Ru Ru Si", "substrate_atoms": 20, "positions_from_the_learned_potential_A": [[3.93, 15.7, 7.21], [1.96, 1.96, 9.89], [0.0, 0.0, 12.65], [1.97, 1.95, 15.37], [0.0, 15.69, 18.21], [3.93, 3.92, 7.21], [1.96, 5.89, 9.89], [-0.0, 3.93, 12.65], [1.97, 5.88, 15.41], [0.01, 3.89, 18.24], [3.93, 7.85, 7.21], [1.96, 9.82, 9.89], [-0.0, 7.86, 12.65], [1.97, 9.83, 15.46], [0.0, 7.69, 18.3], [3.93, 11.78, 7.21], [1.96, 13.74, 9.89], [-0.0, 11.78, 12.65], [1.97, 13.75, 15.37], [0.01, 11.94, 18.33], [0.0, 7.01, 35.99], [0.0, 4.54, 35.87], [1.97, 7.85, 35.06], [1.97, 5.02, 34.58], [0.0, 6.25, 33.72], [0.01, 8.86, 33.3], [1.97, 7.62, 32.6], [1.97, 5.24, 32.07], [0.0, 7.09, 31.1], [0.0, 4.42, 31.03], [1.97, 6.24, 29.84], [1.97, 8.74, 29.75], [0.0, 5.34, 28.75], [0.0, 7.84, 28.66], [1.97, 9.67, 27.48], [1.97, 6.99, 27.4], [0.0, 8.84, 26.44], [0.01, 6.43, 25.95], [1.97, 5.23, 25.18], [1.97, 7.85, 24.72], [0.01, 9.03, 23.91], [0.01, 6.22, 23.51], [1.97, 9.62, 22.58], [1.97, 7.0, 22.42], [0.0, 5.26, 21.17], [0.01, 7.97, 21.3], [1.97, 6.09, 20.1], [1.97, 8.88, 20.23], [0.0, 1.78, 35.99], [0.0, 15.02, 35.87], [1.97, 2.61, 35.06], [1.97, 15.49, 34.58], [0.0, 1.01, 33.72], [0.01, 3.63, 33.3], [1.97, 2.38, 32.6], [1.97, 15.71, 32.07], [0.0, 1.85, 31.1], [0.0, 14.89, 31.03], [1.97, 1.01, 29.84], [1.97, 3.51, 29.75], [0.0, 0.1, 28.75], [0.0, 2.6, 28.66], [1.97, 4.43, 27.48], [1.97, 1.75, 27.4], [0.0, 3.6, 26.44], [0.01, 1.2, 25.95], [1.97, 15.71, 25.18], [1.97, 2.62, 24.72], [0.01, 3.77, 23.87], [0.01, 0.95, 23.52], [1.97, 4.46, 22.57], [1.97, 1.75, 22.48], [0.0, 0.03, 21.21], [0.01, 2.78, 21.37], [1.97, 0.96, 20.18], [1.97, 3.59, 20.31], [0.0, 12.25, 35.99], [0.0, 9.78, 35.87], [1.97, 13.09, 35.06], [1.97, 10.25, 34.58], [0.0, 11.48, 33.72], [0.01, 14.1, 33.3], [1.97, 12.86, 32.6], [1.97, 10.47, 32.07], [0.0, 12.33, 31.1], [0.0, 9.65, 31.03], [1.97, 11.48, 29.84], [1.97, 13.98, 29.75], [0.0, 10.58, 28.75], [0.0, 13.08, 28.66], [1.97, 14.9, 27.48], [1.97, 12.23, 27.4], [0.0, 14.08, 26.44], [0.01, 11.67, 25.95], [1.97, 10.47, 25.18], [1.97, 13.1, 24.71], [0.01, 14.23, 23.87], [0.01, 11.48, 23.46], [1.97, 14.88, 22.5], [1.97, 12.31, 22.44], [0.01, 10.44, 21.22], [0.01, 13.27, 21.18], [1.97, 11.33, 20.23], [1.97, 14.11, 20.08]], "relaxed_positions_A": [[3.93, 15.7, 7.21], [1.96, 1.96, 9.89], [0.0, 0.0, 12.65], [1.97, 1.95, 15.37], [0.01, 15.69, 18.2], [3.93, 3.92, 7.21], [1.96, 5.89, 9.89], [0.0, 3.93, 12.65], [1.97, 5.89, 15.41], [0.01, 3.92, 18.24], [3.93, 7.85, 7.21], [1.96, 9.82, 9.89], [0.0, 7.86, 12.65], [1.97, 9.83, 15.48], [0.01, 7.68, 18.32], [3.93, 11.78, 7.21], [1.96, 13.74, 9.89], [0.0, 11.78, 12.65], [1.97, 13.75, 15.33], [0.01, 11.99, 18.32], [0.0, 7.02, 36.0], [0.0, 4.55, 35.88], [1.97, 7.85, 35.07], [1.97, 5.02, 34.59], [0.0, 6.25, 33.73], [0.01, 8.87, 33.31], [1.97, 7.62, 32.61], [1.97, 5.24, 32.08], [0.0, 7.09, 31.11], [0.0, 4.42, 31.04], [1.97, 6.24, 29.85], [1.97, 8.75, 29.76], [0.01, 5.34, 28.76], [0.01, 7.84, 28.67], [1.97, 9.67, 27.49], [1.97, 6.99, 27.41], [0.01, 8.84, 26.45], [0.01, 6.44, 25.96], [1.97, 5.23, 25.19], [1.97, 7.85, 24.73], [0.01, 9.03, 23.9], [0.01, 6.2, 23.52], [1.97, 9.62, 22.55], [1.97, 7.01, 22.44], [0.01, 5.28, 21.18], [0.01, 7.96, 21.31], [1.97, 6.08, 20.09], [1.97, 8.87, 20.2], [0.0, 1.78, 36.0], [0.0, 15.02, 35.88], [1.97, 2.61, 35.07], [1.97, 15.49, 34.59], [0.0, 1.01, 33.73], [0.01, 3.63, 33.31], [1.97, 2.39, 32.61], [1.97, 15.71, 32.08], [0.0, 1.86, 31.11], [0.0, 14.89, 31.04], [1.97, 1.01, 29.85], [1.97, 3.51, 29.76], [0.01, 0.1, 28.76], [0.01, 2.6, 28.67], [1.97, 4.43, 27.49], [1.97, 1.76, 27.41], [0.01, 3.61, 26.45], [0.01, 1.2, 25.96], [1.97, 15.71, 25.19], [1.97, 2.62, 24.72], [0.01, 3.77, 23.86], [0.01, 0.92, 23.53], [1.97, 4.46, 22.56], [1.97, 1.75, 22.49], [0.01, 0.04, 21.22], [0.01, 2.79, 21.41], [1.97, 0.98, 20.19], [1.97, 3.57, 20.3], [0.0, 12.25, 36.0], [0.0, 9.78, 35.88], [1.97, 13.09, 35.07], [1.97, 10.26, 34.59], [0.0, 11.49, 33.73], [0.01, 14.1, 33.31], [1.97, 12.86, 32.61], [1.97, 10.48, 32.08], [0.0, 12.33, 31.11], [0.0, 9.65, 31.04], [1.97, 11.48, 29.85], [1.97, 13.98, 29.76], [0.01, 10.58, 28.76], [0.01, 13.08, 28.67], [1.97, 14.91, 27.49], [1.97, 12.23, 27.41], [0.01, 14.08, 26.45], [0.01, 11.67, 25.96], [1.97, 10.47, 25.19], [1.97, 13.1, 24.73], [0.01, 14.21, 23.86], [0.01, 11.47, 23.46], [1.97, 14.87, 22.5], [1.97, 12.31, 22.44], [0.01, 10.44, 21.2], [0.01, 13.26, 21.17], [1.97, 11.35, 20.22], [1.97, 14.1, 20.06]], "largest_force_eV_per_A": 0.023}, "run_times": ["structure search with the learned potential PET-MAD and D3 (104 atoms): 156 s on 16 vCPUs (AMD EPYC).", "r²SCAN+rVV10 relaxation of a slab in our DFT code, 6 runs (84 to 104 atoms): 72 to 309 s each on 16 vCPUs (AMD EPYC, Intel Xeon).", "r²SCAN+rVV10 single point of a slab in our DFT code, 6 runs (84 to 104 atoms): 50 to 305 s each on 16 vCPUs (AMD EPYC, Intel Xeon).", "r²SCAN+rVV10 relaxation of a slab in our DFT code (20 atoms): 28 s on 16 vCPUs (AMD EPYC).", "r²SCAN+rVV10 single point of a slab in our DFT code (20 atoms): 42 s on 16 vCPUs (AMD EPYC)."]}